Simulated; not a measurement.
{"formula": "LaZnPO", "space_group": "P4/nmm", "property": "effective masses", "method": {"name": "r²SCAN without spin–orbit coupling or phonons, as the bare bands' conductivity masses, averaged over each edge's carriers at 300 K", "program": "The DFT code and BoltzTraP2 26.3.1", "known_error": "In our tests against HSE06 with spin–orbit coupling, r²SCAN's mean masses were 8% off for the electrons of 12 semiconductors and 13% off for the holes of nine, which were mostly too light."}, "notes": ["A carrier's mass is the harmonic mean over directions.", "The distance to the next band is the least at one k-point, among the states within 0.1 eV of the edge."], "structure": {"origin_choice": 2, "cell": {"a": 4.028, "c": 8.942}, "sites": [["La", "2c", 0.25, 0.25, 0.3608], ["Zn", "2a", 0.75, 0.25, 0], ["P", "2c", 0.25, 0.25, 0.8388], ["O", "2b", 0.75, 0.25, 0.5]], "relaxed_in": "r²SCAN", "starting_structure": "a calculated one from the Materials Project"}, "values": {"electron_mass_mₑ": 0.28, "electron_masses_by_direction_mₑ": {"in the ab plane": 0.2, "along c": 1.2}, "electron_density_of_states_mass_mₑ": 0.35, "effective_density_of_conduction_states_at_300_K_per_cm3": 5.1e+18, "conduction_bottom_at": "Γ", "distance_to_the_next_conduction_band_eV": 0.74, "hole_mass_mₑ": 0.53, "hole_masses_by_direction_mₑ": {"in the ab plane": 0.38, "along c": 2.6}, "hole_density_of_states_mass_mₑ": 1.7, "effective_density_of_valence_states_at_300_K_per_cm3": 5.6e+19, "valence_top_at": "Γ", "distance_to_the_next_valence_band_eV": 0.0}, "ground_state": {"method": "r²SCAN", "program": "dft", "energy_above_hull_meV_per_atom": 0, "magnetic_order": "none"}, "notes_on_the_results": {"notes": ["Two bands meet at the valence top.", "The remaining notes are on the crystal's structure and ground state.", "At its size, the gap in r²SCAN is typically 20 to 40% too narrow, by our tests, and can be under half the real one."]}, "run_times": {"this_property": ["r²SCAN single point with band energies, 3 runs (8 atoms, 144 k-points): from 4 s (bands at 1 k-point) to 8 s (bands at 98 k-points) on 4 vCPUs (AMD EPYC), summing to 18 s.", "r²SCAN single point with band energies, 4 runs (8 atoms, 144 k-points): from 7 s (bands at 251 k-points) to 17 s (bands at 320 k-points) on 16 vCPUs, summing to 40 s.", "BoltzTraP2, band interpolation and Boltzmann transport (8 atoms, 4 bands, 628 irreducible k-points): 23 s on 4 vCPUs (AMD EPYC).", "Together these used 13 vCPU-minutes."]}}